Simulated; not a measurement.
{"formula": "Ti2CuIn", "space_group": "I4/mmm", "property": "relaxed structure and formation energy", "method": {"name": "r²SCAN", "program": "dft", "known_error": "On alloys and other crystals with few anions or none in our tests, it missed measured formation enthalpies by 0.05 eV per atom and volumes by 1.5% on average. Its competing phases and elements may have used any of our builds. Put on one zero, their energies agreed within 0.13 meV per atom in nine of ten, but about one magnetic run in fifty ended in another state."}, "notes": ["A learned potential took the relaxation's first steps, and DFT finished it. No distortion of lower symmetry was looked for, except any that an order of spins or orbitals brings, so the crystal may be unstable against one.", "The hull is built from a list of measured and predicted phases of these elements, in the same method. Most of those were relaxed by a learned potential and then loosely by DFT, which in a few left the potential's cell as it was.", "In our tests the cohesive energies of 22 transition metals missed by 0.4 eV per atom on average, and a compound carries its elements' errors in proportion.", "The states at the Fermi level are averaged over about 0.1 eV.", "A label such as Ti1 counts that element's sites, in the structure's order.", "The formation energy is relative to ω-Ti (lower in r²SCAN than its usual form), fcc Cu and tetragonal In.", "Our list of phases has no other structure of this formula, so none was compared.", "r²SCAN can give a metal moments that are too large, or that the real one lacks, and can choose the wrong order."], "structure": {"cell": {"a": 4.311, "c": 14.319}, "sites": [["Ti", "4c", 0, 0.5, 0], ["Ti", "4e", 0, 0, 0.1329], ["Cu", "4d", 0, 0.5, 0.25], ["In", "4e", 0, 0, 0.3602]], "relaxed_in": "r²SCAN", "before_relaxation": {"source": "a calculated one from the Alexandria database", "space_group": "I4/mmm", "cell": {"a": 4.238, "c": 14.98}, "sites": [["Ti", "4c", 0, 0.5, 0], ["Ti", "4e", 0, 0, 0.1333], ["Cu", "4d", 0, 0.5, 0.25], ["In", "4e", 0, 0, 0.3618]]}}, "values": {"formation_energy_eV_per_atom": -0.188, "energy_above_hull_meV_per_atom": 37, "cohesive_energy_eV_per_atom": 4.1, "band_gap_eV": 0.0, "states_at_fermi_level_per_eV_per_atom": 0.4, "unenhanced_sommerfeld_coefficient_mJ_per_K2_per_mol_of_atoms": 0.94, "density_g_per_cm3": 6.84, "volume_Å3_per_atom": 16.63, "magnetic_order": "antiferromagnetic", "kind_of_order_is_decided_in_this_method": true, "net_moment_μB_per_formula_unit": 0.0, "dimensions_of_bonding": 3, "is_polar": false, "nearest_neighbours_Å": {"Cu–In": 2.67, "Ti–Cu": 2.73, "Ti–Ti": 2.88}, "neighbours": {"Ti1": "8 Ti (4 at 2.88 and 4 at 3.05 Å) and 4 In at 2.94 Å [cuboctahedron]", "Ti2": "4 Cu at 2.73 Å, 4 Ti at 2.88 Å and 5 In (4 at 3.05 and 1 at 3.25 Å)", "Cu": "4 In at 2.67 Å, 4 Ti at 2.73 Å and 4 Cu at 3.05 Å [distorted cuboctahedron]", "In": "4 Cu at 2.67 Å and 9 Ti (4 at 2.94, 4 at 3.05 and 1 at 3.25 Å)"}, "lowest_mixture_of_other_formulas": [{"formula": "Ti2Cu2In", "space_group": "P4_2/mnm", "share_of_atoms": 0.625, "formation_energy_eV_per_atom": -0.223, "structure_is_by_analogy": true}, {"formula": "Ti2In", "space_group": "I4/mmm", "share_of_atoms": 0.375, "formation_energy_eV_per_atom": -0.227, "structure_is_from": "OQMD"}], "energy_above_that_mixture_meV_per_atom": 37}, "run_times": {"relaxation_and_ground_state": ["The learned potential PET-MAD, first guess at the structure, which DFT may not use (8 atoms): 11 s on 4 vCPUs (AMD EPYC).", "r²SCAN single point, 20 runs: from 4 s (8 atoms, 243 k-points, light settings) to 2.7 min (16 atoms, 128 k-points, spin-polarised, light settings) on 4 vCPUs, summing to 13 min.", "r²SCAN relaxation, 3 runs (8 atoms, spin-polarised): from 14 s (288 k-points, 6 steps) to 35 s (400 k-points, 7 steps) on 4 vCPUs, summing to 83 s.", "r²SCAN relaxation (16 atoms, 144 k-points, spin-polarised, 5 steps): 4 s on one H100 GPU.", "r²SCAN relaxation (16 atoms, 144 k-points, spin-polarised, 6 steps): 31 s on 16 vCPUs (AMD EPYC).", "r²SCAN single point, 4 runs (spin-polarised, light settings): from 34 s (8 atoms, 243 k-points) to 4.0 min (16 atoms, 128 k-points) on 4 vCPUs, summing to 6.7 min.", "r²SCAN single point with band energies (16 atoms, 392 k-points, bands at 103 k-points, spin-polarised): 73 s on 16 vCPUs (AMD EPYC).", "Together these used 1.9 vCPU-hours and 4 s of an H100."]}}